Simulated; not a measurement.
{"formula": "Sr4Bi2Sb", "space_group": "I-42d", "property": "plasma frequency and Fermi velocity", "method": {"name": "r²SCAN+rVV10", "program": "The DFT code and BoltzTraP2 26.3.1", "known_error": "In our tests on 28 metals, its plasma frequencies missed the measured ones by 13% in the median and were mostly too high, most of all in the magnets Fe and FeSn, at 1.7 and 2.6 times the measured."}, "notes": ["BoltzTraP2 interpolated the bands from 120 irreducible k-points. The sums over the Fermi surface are at 300 K, without spin–orbit coupling. The plasma frequency is Drude's, unscreened. All electrons are taken to have one mean free path λ, which isn't calculated. Correlations that make electrons heavier are left out."], "caution": "The crystal's structure or ground state is in some doubt; see the notes after the results.", "values": {"plasma_frequency_eV": 1.72, "rms_fermi_velocity_1e5_m_per_s": 2.21, "resistivity_times_mean_free_path_1e-16_ohm_m2": 41.7, "lowest_plasma_frequency_eV": 1.67, "highest_plasma_frequency_eV": 1.75, "resistivity_times_mean_free_path_along_best_axis_1e-16_ohm_m2": 40.3, "resistivity_times_mean_free_path_along_worst_axis_1e-16_ohm_m2": 45.0}, "structure": {"cell": {"a": 10.033, "c": 10.082}, "sites": [["Sr", "16e", 0.0719, 0.1786, 0.2991], ["Bi", "8d", 0.378, 0.25, 0.125], ["Sb", "4a", 0, 0, 0]], "relaxed_in": "r²SCAN+rVV10", "starting_structure": "a calculated one from the Alexandria database"}, "ground_state": {"method": "r²SCAN+rVV10", "program": "dft", "energy_above_hull_meV_per_atom": 25, "magnetic_order": "none"}, "notes_on_the_results": {"notes": ["The plasma frequency is 1.75 eV in the ab plane and 1.67 along c, with a root mean square of 1.72. On their own k-mesh, these sums have 0.84 states per eV and atom at the Fermi level.", "The resistivity times λ is 40.3 × 10⁻¹⁶ Ω m² in the ab plane and 45.0 along c, with a harmonic mean of 41.7.", "The remaining notes are on the crystal's structure and ground state.", "Spin–orbit coupling takes the ground state's density of states at the Fermi level from 0.79 to 0.44 per eV per atom. So large a change may come from a sharp peak, and is then unreliable."]}, "run_times": {"this_property": ["r²SCAN+rVV10 single point with band energies, 5 runs (14 atoms, 96 k-points): from 19 s (bands at 27 k-points) to 88 s (bands at 320 k-points) on 16 vCPUs, summing to 4.1 min.", "BoltzTraP2, band interpolation and Boltzmann transport, 3 runs (14 atoms): from 3 s (6 bands, 27 irreducible k-points) to 3 s (6 bands, 120 irreducible k-points) on 4 vCPUs (AMD EPYC), summing to 9 s.", "Together these used 66 vCPU-minutes."]}}